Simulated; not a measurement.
{"material": "amorphous HfO₂ on InSb", "family": "amorphous insulators on silicon, germanium and other cubic channels", "design": {"channel": "InSb", "host": "Hf", "guest": null, "share": 0.2, "nitrogen": 0}, "what": "one periodic stack of amorphous HfO₂ and InSb(001), with two interfaces", "formula": "Hf58In48O128Sb40", "method": "A stack is periodic, with two abrupt interfaces on InSb(001), and has no native oxide, interlayer, hydrogen or fixed charge. Both of the channel's faces end in In. The insulator has just enough extra anions to take the electrons of the faces' cut bonds. The insulator was melted and quenched between the faces by the learned potential PET-MAD, with every mass set to 25 u, under restraints that keep the channel whole, its back bonds free of anions, the anions apart and the film unpolarised. Then r²SCAN relaxed it for up to about eight steps at one k-point, with the channel's inner planes held, and lined up the two sides by the potentials at their atoms. The insulator's edges are medians over 6 cells of the glass alone, which PET-MAD quenched and r²SCAN relaxed. They are from PBE0 with 1/ε∞ of exact exchange, in one snapshot of PET-MAD's zero-point and 300 K vibrations. The channel's edges are HSE06's at r²SCAN's lattice, with the valence edge raised as spin–orbit coupling raises r²SCAN's. The code is our DFT code, but for the channel's lattice and spin–orbit shift and the glass's ε∞, which are VASP's.", "check_against_measurements": {"summary": "This method failed its check, against internal photoemission from one group on 12 channels and photoemission from seven groups on silicon. Between channels, a change in the insulator's conduction edge over the channel's valence edge was 0.68 eV off (root mean square), where 0.5 was allowed and predicting no change gives 0.70. A change of insulator was 0.69 eV off for electrons, against 0.64, and 0.87 for holes, against 0.92. Without silica, both were about twice as far off as predicting no change. Against internal photoemission, the conduction edges of insulators other than silica lay 0.5 eV too low on silicon, on average, and 0.5 eV too high on germanium. Barriers for holes were 0.7 eV too high on average, and Al₂O₃'s and HfO₂'s on silicon 0.9 to 2.3 eV too high. Nine of the alloy channels weren't compared, SiGe among them. The channel's gap, which the barrier for electrons subtracts, is unchecked, as are the density, the permittivity and the bonds.", "properties": {}}, "caveats": ["The potential feels no long-range field, and it sets where the ions near the interface end up, and so the interface's dipole. Melting eight pairs again in r²SCAN moved their mean barriers by up to 0.7 eV, and the standard errors leave that out.", "A stack has a gap if r²SCAN gives it over 0.3 eV at its one k-point. The others are averaged in, and the mean is unsound if they are the majority.", "By our own rule, a cell is partly crystallised if its cations' strongest Bragg peak is over half a perfect crystal's. Glassy ones have 0.15 to 0.4 of it, and some lie between.", "The hybrid's gaps of these glasses can miss those of real films by about 2 eV either way. Silica's is 9.9 eV against a measured 8.9 (Afanas'ev and Stesmans, 2000)."], "caution": "Some of these results are doubtful; see the notes after them.", "this_stack": {"electron_barrier_ev": 3.315, "hole_barrier_ev": 2.903, "r2scan_gap_at_one_k_point_ev": 0.972}, "mean_of_all_stacks": {"electron_barrier_ev": 3.349, "hole_barrier_ev": 2.868, "percent_with_a_gap": 100.0}, "partly_crystallised": false, "strongest_bragg_peak_of_the_cations": 0.174, "mean_atom_of_the_channel_faces": {"bonds_to_insulator_anions": 2.125, "bonds_to_insulator_cations": 0.062, "bonds_along_the_face": 0.0, "share_with_under_four_bonds": 0.062}, "largest_force_left_ev_angstrom": 0.1, "quench_ps": 13.8, "structure_from_learned_potential": {"lattice_angstrom": [[13.113, 0.0, 0.0], [0.0, 13.113, 0.0], [0.0, 0.0, 32.886]], "sites_fractional": [["In", 0.9177, 0.9455, 0.4989], ["In", 0.3099, 0.292, 0.4927], ["In", 0.9696, 0.4626, 0.4885], ["In", 0.238, 0.7562, 0.4805], ["In", 0.5173, 0.9305, 0.5089], ["In", 0.7508, 0.2636, 0.4978], ["In", 0.5208, 0.5204, 0.4877], ["In", 0.7356, 0.6883, 0.511], ["Sb", 0.1294, 0.3598, 0.4493], ["Sb", 0.3949, 0.1099, 0.4589], ["Sb", 0.0954, 0.8887, 0.4486], ["Sb", 0.3709, 0.6257, 0.4414], ["Sb", 0.6288, 0.3766, 0.4435], ["Sb", 0.8634, 0.1198, 0.4501], ["Sb", 0.6349, 0.8417, 0.448], ["Sb", 0.8678, 0.6191, 0.4474], ["In", 0.9958, 0.2407, 0.3995], ["In", 0.2522, 0.009, 0.4027], ["In", 0.9956, 0.7475, 0.3979], ["In", 0.2414, 0.4931, 0.3979], ["In", 0.4955, 0.2423, 0.4003], ["In", 0.7394, 0.9932, 0.4], ["In", 0.4981, 0.7516, 0.3956], ["In", 0.7502, 0.5005, 0.3957], ["Sb", 0.125, 0.125, 0.3489], ["Sb", 0.375, 0.375, 0.3489], ["Sb", 0.125, 0.625, 0.3489], ["Sb", 0.375, 0.875, 0.3489], ["Sb", 0.625, 0.125, 0.3489], ["Sb", 0.875, 0.375, 0.3489], ["Sb", 0.625, 0.625, 0.3489], ["Sb", 0.875, 0.875, 0.3489], ["In", 0.0, 0.0, 0.2991], ["In", 0.25, 0.25, 0.2991], ["In", 0.0, 0.5, 0.2991], ["In", 0.25, 0.75, 0.2991], ["In", 0.5, 0.0, 0.2991], ["In", 0.75, 0.25, 0.2991], ["In", 0.5, 0.5, 0.2991], ["In", 0.75, 0.75, 0.2991], ["Sb", 0.125, 0.375, 0.2492], ["Sb", 0.375, 0.125, 0.2492], ["Sb", 0.125, 0.875, 0.2492], ["Sb", 0.375, 0.625, 0.2492], ["Sb", 0.625, 0.375, 0.2492], ["Sb", 0.875, 0.125, 0.2492], ["Sb", 0.625, 0.875, 0.2492], ["Sb", 0.875, 0.625, 0.2492], ["In", 0.0, 0.25, 0.1994], ["In", 0.25, 0.0, 0.1994], ["In", 0.0, 0.75, 0.1994], ["In", 0.25, 0.5, 0.1994], ["In", 0.5, 0.25, 0.1994], ["In", 0.75, 0.0, 0.1994], ["In", 0.5, 0.75, 0.1994], ["In", 0.75, 0.5, 0.1994], ["Sb", 0.125, 0.125, 0.1495], ["Sb", 0.375, 0.375, 0.1495], ["Sb", 0.125, 0.625, 0.1495], ["Sb", 0.375, 0.875, 0.1495], ["Sb", 0.625, 0.125, 0.1495], ["Sb", 0.875, 0.375, 0.1495], ["Sb", 0.625, 0.625, 0.1495], ["Sb", 0.875, 0.875, 0.1495], ["In", 0.005, 0.9963, 0.0996], ["In", 0.2466, 0.2526, 0.1005], ["In", 0.0085, 0.4935, 0.0991], ["In", 0.2517, 0.7495, 0.099], ["In", 0.5165, 0.9877, 0.1007], ["In", 0.755, 0.2428, 0.1008], ["In", 0.509, 0.4974, 0.0985], ["In", 0.7472, 0.7537, 0.0958], ["Sb", 0.1295, 0.3706, 0.0462], ["Sb", 0.3871, 0.1248, 0.061], ["Sb", 0.1345, 0.8792, 0.0465], ["Sb", 0.3849, 0.6309, 0.0508], ["Sb", 0.6413, 0.3716, 0.0503], ["Sb", 0.8718, 0.1114, 0.0513], ["Sb", 0.6214, 0.8746, 0.0395], ["Sb", 0.889, 0.6236, 0.0489], ["In", 0.9856, 0.2461, 0.003], ["In", 0.278, 0.0099, 0.006], ["In", 0.0435, 0.7161, 0.0016], ["In", 0.2699, 0.4952, 0.0015], ["In", 0.4789, 0.2686, 0.0116], ["In", 0.7596, 0.9946, 0.9881], ["In", 0.45, 0.7775, 0.9905], ["In", 0.7977, 0.4675, 0.0021], ["O", 0.8208, 0.742, 0.7958], ["Hf", 0.9798, 0.5048, 0.7917], ["O", 0.3546, 0.2346, 0.8007], ["O", 0.5422, 0.2074, 0.7653], ["O", 0.3371, 0.2652, 0.6389], ["O", 0.0606, 0.1354, 0.8701], ["O", 0.2731, 0.3177, 0.5528], ["Hf", 0.2176, 0.6613, 0.9304], ["O", 0.0636, 0.5984, 0.6776], ["O", 0.7533, 0.2691, 0.7426], ["Hf", 0.4757, 0.6502, 0.9032], ["O", 0.0503, 0.2329, 0.7765], ["Hf", 0.4476, 0.8236, 0.8241], ["Hf", 0.782, 0.6692, 0.6176], ["O", 0.3867, 0.3866, 0.9875], ["Hf", 0.2816, 0.4046, 0.7946], ["Hf", 0.8137, 0.7349, 0.7342], ["O", 0.6982, 0.8408, 0.8621], ["Hf", 0.8426, 0.8934, 0.8813], ["Hf", 0.8414, 0.4513, 0.575], ["O", 0.6568, 0.7618, 0.5882], ["O", 0.8994, 0.2528, 0.8898], ["Hf", 0.4091, 0.1299, 0.6348], ["Hf", 0.2487, 0.6539, 0.8231], ["O", 0.0758, 0.3165, 0.9034], ["Hf", 0.9038, 0.2428, 0.7481], ["O", 0.5071, 0.4818, 0.5766], ["O", 0.3288, 0.7738, 0.7861], ["O", 0.4622, 0.8352, 0.8876], ["O", 0.2739, 0.2992, 0.9101], ["O", 0.8995, 0.9136, 0.8191], ["Hf", 0.979, 0.9459, 0.7125], ["O", 0.5301, 0.231, 0.6025], ["O", 0.7738, 0.5922, 0.5624], ["O", 0.5168, 0.8861, 0.7684], ["O", 0.8903, 0.548, 0.9272], ["Hf", 0.7643, 0.2783, 0.8588], ["O", 0.2189, 0.0561, 0.7998], ["O", 0.9333, 0.0823, 0.7536], ["O", 0.6828, 0.6405, 0.7329], ["Hf", 0.1248, 0.1052, 0.7547], ["O", 0.5118, 0.1474, 0.8357], ["O", 0.6676, 0.3394, 0.8157], ["O", 0.2473, 0.8381, 0.6337], ["Hf", 0.9795, 0.642, 0.8908], ["Hf", 0.1846, 0.42, 0.8885], ["O", 0.4197, 0.0898, 0.6909], ["Hf", 0.9878, 0.7857, 0.806], ["O", 0.6353, 0.9638, 0.5529], ["O", 0.4907, 0.2412, 0.949], ["Hf", 0.7863, 0.2376, 0.6458], ["Hf", 0.2042, 0.9704, 0.6674], ["O", 0.4091, 0.0549, 0.7674], ["O", 0.0877, 0.414, 0.6061], ["Hf", 0.6154, 0.2492, 0.7139], ["O", 0.976, 0.5287, 0.5472], ["O", 0.6965, 0.536, 0.9634], ["Hf", 0.9419, 0.4023, 0.9123], ["Hf", 0.5442, 0.6383, 0.5868], ["Hf", 0.2071, 0.8892, 0.7925], ["O", 0.2659, 0.5003, 0.9314], ["Hf", 0.7347, 0.4272, 0.7682], ["Hf", 0.3266, 0.7733, 0.5856], ["Hf", 0.0952, 0.8724, 0.8981], ["O", 0.3689, 0.0855, 0.8899], ["Hf", 0.4422, 0.945, 0.7171], ["O", 0.6684, 0.1965, 0.8867], ["O", 0.1049, 0.2159, 0.6214], ["O", 0.8893, 0.9919, 0.5567], ["Hf", 0.9026, 0.5395, 0.6883], ["Hf", 0.6129, 0.5267, 0.695], ["O", 0.8289, 0.1079, 0.9562], ["O", 0.0528, 0.7343, 0.9363], ["O", 0.9699, 0.9537, 0.9163], ["Hf", 0.3766, 0.2, 0.7387], ["O", 0.8409, 0.9608, 0.6915], ["O", 0.1369, 0.7432, 0.7913], ["Hf", 0.7374, 0.5498, 0.9085], ["O", 0.8393, 0.6837, 0.6768], ["O", 0.7809, 0.4095, 0.8902], ["O", 0.8775, 0.5416, 0.6257], ["O", 0.2815, 0.0539, 0.628], ["Hf", 0.1462, 0.4871, 0.706], ["Hf", 0.5521, 0.8851, 0.6075], ["O", 0.114, 0.4713, 0.7661], ["O", 0.8617, 0.7877, 0.6022], ["O", 0.2075, 0.5257, 0.5395], ["O", 0.7161, 0.0447, 0.794], ["O", 0.8916, 0.3353, 0.617], ["O", 0.6932, 0.8332, 0.7208], ["Hf", 0.934, 0.1089, 0.915], ["O", 0.4971, 0.6072, 0.7209], ["O", 0.7054, 0.387, 0.5821], ["O", 0.6971, 0.139, 0.6797], ["O", 0.4666, 0.2784, 0.6962], ["O", 0.0887, 0.9469, 0.7604], ["O", 0.8706, 0.2131, 0.8136], ["O", 0.1889, 0.0017, 0.9089], ["O", 0.1786, 0.3651, 0.6723], ["O", 0.9851, 0.6304, 0.8272], ["Hf", 0.5677, 0.0465, 0.788], ["Hf", 0.033, 0.2647, 0.8403], ["O", 0.9988, 0.4186, 0.6963], ["Hf", 0.8553, 0.0537, 0.8077], ["Hf", 0.3366, 0.9332, 0.9087], ["O", 0.2841, 0.9385, 0.7158], ["O", 0.3829, 0.6798, 0.8537], ["Hf", 0.5265, 0.1522, 0.9005], ["O", 0.4929, 0.9702, 0.8333], ["Hf", 0.4079, 0.3715, 0.9266], ["O", 0.4704, 0.7499, 0.6183], ["O", 0.3662, 0.6828, 0.9455], ["O", 0.2935, 0.5688, 0.7734], ["O", 0.7686, 0.4792, 0.7055], ["Hf", 0.6102, 0.872, 0.9114], ["Hf", 0.5766, 0.3741, 0.6117], ["O", 0.4, 0.4232, 0.5062], ["O", 0.5648, 0.0126, 0.9218], ["O", 0.1532, 0.6749, 0.8731], ["Hf", 0.3471, 0.4824, 0.5598], ["O", 0.2447, 0.7957, 0.5382], ["O", 0.1651, 0.668, 0.606], ["O", 0.4245, 0.422, 0.8086], ["O", 0.6346, 0.1805, 0.5235], ["O", 0.4409, 0.8673, 0.5594], ["O", 0.8157, 0.6648, 0.8777], ["O", 0.4345, 0.7842, 0.7134], ["O", 0.9079, 0.3667, 0.9711], ["O", 0.1043, 0.8863, 0.8382], ["O", 0.8884, 0.3923, 0.7686], ["O", 0.8034, 0.832, 0.5182], ["O", 0.2365, 0.1652, 0.725], ["O", 0.6695, 0.3306, 0.6605], ["O", 0.9479, 0.8132, 0.7435], ["O", 0.1702, 0.626, 0.9864], ["O", 0.9618, 0.7927, 0.8718], ["Hf", 0.1356, 0.7344, 0.6599], ["Hf", 0.0196, 0.3128, 0.6505], ["Hf", 0.1031, 0.5462, 0.5791], ["O", 0.6407, 0.5922, 0.6362], ["O", 0.6032, 0.4065, 0.7359], ["O", 0.0874, 0.0538, 0.695], ["O", 0.584, 0.637, 0.5247], ["Hf", 0.5089, 0.3025, 0.8184], ["O", 0.7565, 0.1579, 0.5982], ["Hf", 0.1791, 0.1629, 0.9204], ["O", 0.2938, 0.5342, 0.6921], ["Hf", 0.6252, 0.116, 0.5757], ["O", 0.3058, 0.4468, 0.6161], ["O", 0.9685, 0.4122, 0.8431], ["Hf", 0.7106, 0.6814, 0.8304], ["O", 0.9164, 0.5966, 0.7464], ["O", 0.9144, 0.2275, 0.6851], ["O", 0.1746, 0.3275, 0.8331], ["O", 0.8358, 0.0468, 0.8699], ["O", 0.0643, 0.5115, 0.9054], ["O", 0.5624, 0.7506, 0.9445], ["O", 0.4716, 0.5037, 0.9126], ["Hf", 0.3451, 0.657, 0.7277], ["O", 0.313, 0.9172, 0.8406], ["O", 0.2413, 0.5056, 0.8424], ["O", 0.222, 0.7213, 0.7061], ["O", 0.6971, 0.9494, 0.6249], ["O", 0.5377, 0.9157, 0.6677], ["O", 0.3765, 0.9171, 0.968], ["O", 0.5693, 0.7235, 0.8032], ["Hf", 0.5694, 0.747, 0.7415], ["O", 0.856, 0.3746, 0.5199], ["O", 0.0466, 0.1607, 0.9535], ["O", 0.0681, 0.8698, 0.6698], ["O", 0.2511, 0.1318, 0.9692], ["Hf", 0.7861, 0.8978, 0.5752], ["Hf", 0.215, 0.3125, 0.6077], ["Hf", 0.361, 0.3944, 0.6762], ["O", 0.7565, 0.8967, 0.9349], ["O", 0.5001, 0.0377, 0.6015], ["Hf", 0.6899, 0.9759, 0.6864], ["O", 0.7403, 0.5424, 0.8073], ["O", 0.4999, 0.4522, 0.6593], ["O", 0.3858, 0.6332, 0.5672], ["O", 0.3138, 0.3594, 0.7356], ["O", 0.6208, 0.6269, 0.8789], ["Hf", 0.361, 0.0766, 0.8272], ["O", 0.2343, 0.8178, 0.918], ["O", 0.4798, 0.3036, 0.8777], ["O", 0.5872, 0.0307, 0.7273]]}, "structure_after_r2scan": {"lattice_angstrom": [[13.113, 0.0, 0.0], [0.0, 13.113, 0.0], [0.0, 0.0, 32.886]], "sites_fractional": [["In", 0.9251, 0.9462, 0.5017], ["In", 0.3099, 0.2934, 0.4946], ["In", 0.9776, 0.4689, 0.4959], ["In", 0.236, 0.7483, 0.4854], ["In", 0.5179, 0.9379, 0.5112], ["In", 0.7553, 0.2658, 0.4967], ["In", 0.5153, 0.5232, 0.4877], ["In", 0.7324, 0.6907, 0.5125], ["Sb", 0.1293, 0.3632, 0.4516], ["Sb", 0.396, 0.1125, 0.4602], ["Sb", 0.0951, 0.8798, 0.4506], ["Sb", 0.3695, 0.6285, 0.4412], ["Sb", 0.6289, 0.3801, 0.4449], ["Sb", 0.8682, 0.1187, 0.4518], ["Sb", 0.6343, 0.8457, 0.4501], ["Sb", 0.8698, 0.6167, 0.4509], ["In", 0.9975, 0.2427, 0.4003], ["In", 0.2522, 0.0076, 0.4041], ["In", 0.9922, 0.744, 0.3986], ["In", 0.2408, 0.493, 0.3981], ["In", 0.4974, 0.2434, 0.4011], ["In", 0.7412, 0.9954, 0.4009], ["In", 0.5003, 0.7547, 0.3961], ["In", 0.7524, 0.5021, 0.3965], ["Sb", 0.125, 0.125, 0.3489], ["Sb", 0.375, 0.375, 0.3489], ["Sb", 0.125, 0.625, 0.3489], ["Sb", 0.375, 0.875, 0.3489], ["Sb", 0.625, 0.125, 0.3489], ["Sb", 0.875, 0.375, 0.3489], ["Sb", 0.625, 0.625, 0.3489], ["Sb", 0.875, 0.875, 0.3489], ["In", 0.0, 0.0, 0.2991], ["In", 0.25, 0.25, 0.2991], ["In", 0.0, 0.5, 0.2991], ["In", 0.25, 0.75, 0.2991], ["In", 0.5, 0.0, 0.2991], ["In", 0.75, 0.25, 0.2991], ["In", 0.5, 0.5, 0.2991], ["In", 0.75, 0.75, 0.2991], ["Sb", 0.125, 0.375, 0.2492], ["Sb", 0.375, 0.125, 0.2492], ["Sb", 0.125, 0.875, 0.2492], ["Sb", 0.375, 0.625, 0.2492], ["Sb", 0.625, 0.375, 0.2492], ["Sb", 0.875, 0.125, 0.2492], ["Sb", 0.625, 0.875, 0.2492], ["Sb", 0.875, 0.625, 0.2492], ["In", 0.0, 0.25, 0.1994], ["In", 0.25, 0.0, 0.1994], ["In", 0.0, 0.75, 0.1994], ["In", 0.25, 0.5, 0.1994], ["In", 0.5, 0.25, 0.1994], ["In", 0.75, 0.0, 0.1994], ["In", 0.5, 0.75, 0.1994], ["In", 0.75, 0.5, 0.1994], ["Sb", 0.125, 0.125, 0.1495], ["Sb", 0.375, 0.375, 0.1495], ["Sb", 0.125, 0.625, 0.1495], ["Sb", 0.375, 0.875, 0.1495], ["Sb", 0.625, 0.125, 0.1495], ["Sb", 0.875, 0.375, 0.1495], ["Sb", 0.625, 0.625, 0.1495], ["Sb", 0.875, 0.875, 0.1495], ["In", 0.0038, 0.9972, 0.099], ["In", 0.2457, 0.2529, 0.1004], ["In", 0.0075, 0.4944, 0.0986], ["In", 0.2524, 0.7481, 0.0985], ["In", 0.5164, 0.9876, 0.1007], ["In", 0.7555, 0.242, 0.1006], ["In", 0.5091, 0.4979, 0.0982], ["In", 0.7478, 0.7527, 0.0953], ["Sb", 0.1273, 0.3691, 0.0453], ["Sb", 0.3859, 0.1242, 0.0609], ["Sb", 0.1335, 0.8786, 0.046], ["Sb", 0.384, 0.6279, 0.0499], ["Sb", 0.6414, 0.3709, 0.0497], ["Sb", 0.8678, 0.1088, 0.0501], ["Sb", 0.6197, 0.8736, 0.0393], ["Sb", 0.8869, 0.622, 0.0475], ["In", 0.9825, 0.2435, 0.0024], ["In", 0.2769, 0.0092, 0.0056], ["In", 0.0421, 0.7159, 0.001], ["In", 0.269, 0.4927, 0.0007], ["In", 0.4787, 0.2676, 0.0117], ["In", 0.7507, 0.9951, 0.9853], ["In", 0.4507, 0.7758, 0.9901], ["In", 0.7955, 0.4669, 0.0004], ["O", 0.816, 0.743, 0.7923], ["Hf", 0.9784, 0.504, 0.7888], ["O", 0.3541, 0.2273, 0.8019], ["O", 0.5375, 0.2095, 0.7661], ["O", 0.333, 0.276, 0.6421], ["O", 0.0596, 0.1348, 0.8701], ["O", 0.27, 0.3211, 0.554], ["Hf", 0.2164, 0.6603, 0.931], ["O", 0.077, 0.6076, 0.6522], ["O", 0.7419, 0.2618, 0.7459], ["Hf", 0.4749, 0.6456, 0.9034], ["O", 0.0416, 0.2323, 0.7772], ["Hf", 0.4465, 0.8231, 0.8253], ["Hf", 0.7723, 0.6707, 0.6183], ["O", 0.3852, 0.3825, 0.9872], ["Hf", 0.2739, 0.4102, 0.7935], ["Hf", 0.8109, 0.7639, 0.731], ["O", 0.6985, 0.8378, 0.8621], ["Hf", 0.8423, 0.8908, 0.8803], ["Hf", 0.8369, 0.4535, 0.5775], ["O", 0.6526, 0.7607, 0.5884], ["O", 0.8986, 0.2502, 0.8901], ["Hf", 0.4073, 0.1398, 0.6372], ["Hf", 0.2452, 0.6546, 0.8244], ["O", 0.074, 0.3146, 0.9037], ["Hf", 0.8937, 0.2412, 0.7487], ["O", 0.5, 0.4828, 0.5816], ["O", 0.3319, 0.767, 0.7856], ["O", 0.4605, 0.8338, 0.8884], ["O", 0.2718, 0.2964, 0.9092], ["O", 0.8978, 0.9106, 0.8185], ["Hf", 0.9863, 0.9405, 0.7137], ["O", 0.5196, 0.2381, 0.5995], ["O", 0.7673, 0.5915, 0.5634], ["O", 0.5125, 0.8899, 0.7683], ["O", 0.8864, 0.5457, 0.9265], ["Hf", 0.7607, 0.2712, 0.8606], ["O", 0.2166, 0.0561, 0.8009], ["O", 0.9272, 0.0802, 0.7519], ["O", 0.6782, 0.6515, 0.7304], ["Hf", 0.1197, 0.1069, 0.7569], ["O", 0.5129, 0.145, 0.8359], ["O", 0.6608, 0.3333, 0.8196], ["O", 0.2638, 0.856, 0.6402], ["Hf", 0.9774, 0.6388, 0.8896], ["Hf", 0.181, 0.4179, 0.8881], ["O", 0.368, 0.0561, 0.6869], ["Hf", 0.9908, 0.7836, 0.8054], ["O", 0.6373, 0.9711, 0.5564], ["O", 0.4894, 0.2359, 0.9497], ["Hf", 0.7865, 0.241, 0.6435], ["Hf", 0.2212, 0.9938, 0.6698], ["O", 0.4075, 0.0523, 0.7674], ["O", 0.0894, 0.4167, 0.6065], ["Hf", 0.6193, 0.2072, 0.7129], ["O", 0.9777, 0.5351, 0.555], ["O", 0.6941, 0.5344, 0.9618], ["Hf", 0.9389, 0.4006, 0.9116], ["Hf", 0.5397, 0.6399, 0.5878], ["Hf", 0.2102, 0.8904, 0.7887], ["O", 0.2621, 0.4986, 0.9311], ["Hf", 0.7211, 0.4163, 0.7708], ["Hf", 0.3277, 0.7797, 0.5864], ["Hf", 0.0941, 0.8689, 0.8965], ["O", 0.3703, 0.0806, 0.8899], ["Hf", 0.4301, 0.9373, 0.7186], ["O", 0.669, 0.1892, 0.8903], ["O", 0.1039, 0.2241, 0.6288], ["O", 0.8966, 0.9899, 0.56], ["Hf", 0.8738, 0.5419, 0.6919], ["Hf", 0.599, 0.5287, 0.7006], ["O", 0.8271, 0.1061, 0.9553], ["O", 0.0491, 0.7301, 0.9365], ["O", 0.9688, 0.9512, 0.9153], ["Hf", 0.3751, 0.1956, 0.7395], ["O", 0.8372, 0.9169, 0.701], ["O", 0.1409, 0.7443, 0.7907], ["Hf", 0.7348, 0.5461, 0.9066], ["O", 0.8286, 0.6885, 0.6777], ["O", 0.7777, 0.4044, 0.8906], ["O", 0.8579, 0.5393, 0.6294], ["O", 0.2728, 0.0776, 0.6233], ["Hf", 0.1364, 0.5223, 0.7009], ["Hf", 0.5537, 0.8878, 0.6106], ["O", 0.1126, 0.4818, 0.7614], ["O", 0.8586, 0.7838, 0.6017], ["O", 0.2016, 0.5406, 0.5446], ["O", 0.7131, 0.0373, 0.7918], ["O", 0.8939, 0.3353, 0.6162], ["O", 0.6774, 0.8435, 0.7269], ["Hf", 0.9327, 0.1048, 0.9142], ["O", 0.4854, 0.6098, 0.7262], ["O", 0.7058, 0.3814, 0.5908], ["O", 0.7303, 0.1223, 0.6814], ["O", 0.474, 0.2179, 0.6896], ["O", 0.0805, 0.9498, 0.7636], ["O", 0.864, 0.2087, 0.8145], ["O", 0.1884, 0.9995, 0.9083], ["O", 0.177, 0.3866, 0.6769], ["O", 0.9868, 0.628, 0.8259], ["Hf", 0.5643, 0.0465, 0.7887], ["Hf", 0.0281, 0.2641, 0.84], ["O", 0.9953, 0.4495, 0.6912], ["Hf", 0.852, 0.0494, 0.8065], ["Hf", 0.3342, 0.9295, 0.9088], ["O", 0.2689, 0.924, 0.7273], ["O", 0.3783, 0.6782, 0.8556], ["Hf", 0.5262, 0.1465, 0.9013], ["O", 0.4965, 0.9679, 0.8348], ["Hf", 0.4066, 0.3658, 0.926], ["O", 0.4676, 0.7542, 0.6195], ["O", 0.3659, 0.6798, 0.9464], ["O", 0.2945, 0.5673, 0.7755], ["O", 0.7499, 0.4717, 0.7082], ["Hf", 0.6109, 0.8684, 0.911], ["Hf", 0.5698, 0.3742, 0.6158], ["O", 0.3952, 0.4279, 0.5082], ["O", 0.5688, 0.0089, 0.925], ["O", 0.1492, 0.6779, 0.874], ["Hf", 0.3402, 0.4904, 0.5609], ["O", 0.2659, 0.8232, 0.5359], ["O", 0.1913, 0.6978, 0.6006], ["O", 0.4087, 0.4188, 0.8158], ["O", 0.6355, 0.1853, 0.5218], ["O", 0.4485, 0.8788, 0.5626], ["O", 0.8144, 0.6594, 0.875], ["O", 0.4247, 0.7838, 0.713], ["O", 0.9058, 0.3652, 0.9709], ["O", 0.1033, 0.8835, 0.8376], ["O", 0.884, 0.3916, 0.7658], ["O", 0.8033, 0.8352, 0.5192], ["O", 0.2316, 0.1716, 0.7287], ["O", 0.6596, 0.3056, 0.6639], ["O", 0.9598, 0.8062, 0.7439], ["O", 0.1705, 0.6275, 0.9873], ["O", 0.9596, 0.7892, 0.8715], ["Hf", 0.1476, 0.752, 0.656], ["Hf", 0.0182, 0.328, 0.6528], ["Hf", 0.1029, 0.5604, 0.5886], ["O", 0.6295, 0.5922, 0.6387], ["O", 0.5866, 0.422, 0.7447], ["O", 0.0929, 0.0549, 0.6977], ["O", 0.5819, 0.6345, 0.5259], ["Hf", 0.5012, 0.3013, 0.8185], ["O", 0.7496, 0.1538, 0.5986], ["Hf", 0.1758, 0.1611, 0.9198], ["O", 0.2958, 0.5409, 0.6938], ["Hf", 0.6186, 0.1248, 0.5744], ["O", 0.2943, 0.4563, 0.6168], ["O", 0.9655, 0.41, 0.8423], ["Hf", 0.7113, 0.6786, 0.8281], ["O", 0.9238, 0.5982, 0.7448], ["O", 0.9114, 0.2452, 0.6871], ["O", 0.1703, 0.3279, 0.8316], ["O", 0.834, 0.0446, 0.8689], ["O", 0.0613, 0.509, 0.9053], ["O", 0.563, 0.7477, 0.9444], ["O", 0.4694, 0.5001, 0.9138], ["Hf", 0.3358, 0.6628, 0.7308], ["O", 0.3134, 0.9142, 0.8386], ["O", 0.2261, 0.5077, 0.8415], ["O", 0.194, 0.6934, 0.7079], ["O", 0.7036, 0.9333, 0.6294], ["O", 0.5386, 0.9141, 0.6718], ["O", 0.3741, 0.9158, 0.968], ["O", 0.5668, 0.7253, 0.8044], ["Hf", 0.5623, 0.7463, 0.7434], ["O", 0.8557, 0.3794, 0.5223], ["O", 0.0437, 0.1572, 0.9535], ["O", 0.0705, 0.8765, 0.6689], ["O", 0.2482, 0.1301, 0.9687], ["Hf", 0.7882, 0.899, 0.5759], ["Hf", 0.2117, 0.3152, 0.6085], ["Hf", 0.3465, 0.4041, 0.6781], ["O", 0.7569, 0.8919, 0.9347], ["O", 0.5078, 0.0447, 0.6095], ["Hf", 0.6904, 0.9686, 0.6883], ["O", 0.737, 0.538, 0.8069], ["O", 0.4954, 0.4396, 0.6657], ["O", 0.3863, 0.6403, 0.5659], ["O", 0.3375, 0.3533, 0.7365], ["O", 0.6185, 0.6261, 0.8781], ["Hf", 0.3581, 0.076, 0.8276], ["O", 0.2325, 0.816, 0.9188], ["O", 0.4813, 0.2973, 0.8787], ["O", 0.5844, 0.0504, 0.7245]]}, "definitions": "The barrier for holes is the channel's valence edge less the insulator's, and that for electrons is the insulator's conduction edge less the channel's. By our own rule, the glass's valence edge passes over one filled level for every 20 anions, which in oxides usually puts it 0.2 to 0.7 eV under the highest, and with nitrogen can put it further. Its conduction edge passes over up to as many empty levels that are spread over fewer than ten atoms.", "notes_on_the_results": {"caveats": ["The channel has next to no gap in this calculation, and any that the real one has would lower the barrier for electrons."]}, "run_times": ["r²SCAN and HSE06 on the channel's crystal in our DFT code (8 atoms): 59 s on 16 vCPUs (AMD EPYC).", "melt, quench and vibrations of the glass with PET-MAD, 6 runs (99 atoms): 858 to 1,550 s each on 4 vCPUs (AMD EPYC, Intel Xeon).", "r²SCAN relaxation of the glass in our DFT code, 6 runs (99 atoms): 121 to 575 s each on 16 vCPUs (AMD EPYC, Intel Xeon).", "levels of the glass in our DFT code, once with HSE06 and twice with dielectric-dependent PBE0, 6 runs (99 atoms): 457 to 883 s each on 16 vCPUs (AMD EPYC, Intel Xeon).", "melt and quench of the insulator on the channel with PET-MAD, 10 runs (274 atoms): 652 to 1,448 s each on 16 vCPUs (AMD EPYC, Intel Xeon).", "r²SCAN relaxation of the stack in our DFT code, 10 runs (274 atoms): 371 to 1,064 s each on 16 vCPUs (AMD EPYC)."]}